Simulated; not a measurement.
{"reaction": "MoO(OiPr)4 → MoO(OiPr)3 + OiPr", "what": "Loss of OiPr from tetraisopropoxooxomolybdenum as a radical, in the gas", "ligands": {"OiPr": "isopropoxo"}, "about": "Each species is calculated as one uncharged molecule in vacuum, in its lowest form found, whatever its form in a real solid, liquid or vapour. Molecules are chosen to fill series, and some have never been made.", "series": ["Loss of X from Mo(O)X4 as a radical, in the gas"], "method": {"program": "The DFT code, in Gaussian basis sets, with all electrons and scalar relativity (X2C).", "structures": "Shapes, conformers and spins were searched with the learned potential OrbMol-v2. The lowest few of each spin were then relaxed in PBE0-D3(BJ), which also gave the harmonic vibrations. That used x2c-TZVPPall on C and H, and the energies' basis on other atoms.", "energies": "Single points on those structures, each with a search for lower electronic states, in x2c-TZVPPall (quadruple zeta from K on) with added diffuse functions, and with no counterpoise correction. Open shells are unrestricted, and so is a singlet where that lowers it. Each species has the spin that is lowest in ωB97M-V, which is the main method. ωB97M(2) is a double hybrid. Its second-order term can fail badly for a partly filled d shell, above all in the first row.", "thermal_terms": "An ideal gas at 1 bar, of rigid rotors with PBE0-D3(BJ)'s unscaled harmonic vibrations. The entropy of modes under about 100 cm⁻¹ is damped by Grimme's formula. Only one conformer counts, so entropies and free energies of floppy molecules are rough. All the methods share these terms, and the spin–orbit shift.", "charges_and_bond_orders": "Intrinsic charges and spin populations come from the DFT code's own form of intrinsic atomic orbitals, and bond orders are Wiberg–Mayer indices in similar orbitals.", "spin_orbit_coupling": "Its shift is that of self-consistent two-component PBE0, in a triple-zeta basis with spin–orbit core potentials on heavy atoms. A light degenerate radical has its first-order lowering instead, and a free F, Cl or Br atom has its hydride's shift plus that lowering (an atom's from the DFT code's built-in PBE atom)."}, "check_against_measurements": "This reaction counts as unchecked, as the check had too few cases like it. On 30 measured transition metals' bond enthalpies (nearly all to F, Cl or methyl, and none of them to Zr or Hf), ωB97M-V is off by a mean of 18 kJ/mol (4.8%), and passes the marks that were set beforehand.", "check_of_the_search": "Of 139 random reactions that were searched again, with 2.5 times the effort and other random starts, 0 of 263 species and 2 of 32 saddles came out over 4 kJ/mol lower. The largest fall in a barrier was 41 kJ/mol (13%). The reaction enthalpies moved by a mean of 0.1 kJ/mol (0.04%). That leaves out 1 whose repeat hadn't ended.", "products_less_reactants": {"enthalpy_at_298_K_kJ_per_mol": {"ωB97M-V": 262.3, "PBE0-D3(BJ)": 263.4, "r²SCAN-D4": 290.1, "ωB97M(2)": 290.1}, "agreement": "The 4 values agree on its sign. They span 28 kJ/mol, or 11% of ωB97M-V's.", "its_parts_kJ_per_mol": {"ωB97M-V electronic energy": 272.6, "spin–orbit shift": -0.2, "PBE0-D3(BJ) zero-point energy": -11.7, "heating to 298 K": 1.6}, "PBE0-D3(BJ)_entropy_at_298_K_J_per_mol_K": 219, "ωB97M-V_Gibbs_energy_at_1_bar_kJ_per_mol": {"298 K": 197, "500 K": 151, "700 K": 105}, "D3(BJ)_dispersion's_part_of_PBE0's_value_kJ_per_mol": 24.4}, "the_broken_bond_in_PBE0-D3(BJ)": {"ligand": "OiPr", "distances_Å": {"Mo–O": 1.903}, "bond_order": 0.78, "relaxed_force_constant_N_per_m": 296, "ligand's_intrinsic_charge_e": -0.38, "ligand's_Bader_charge_e": -0.53, "electronic_energy_to_part_the_unrelaxed_fragments_kJ_per_mol": 397, "their_relaxation_afterwards_kJ_per_mol": {"the rest": -118, "the ligand": -5}}, "ceilings_on_the_rate": {"method": "A rough ceiling, as no path was searched: the equilibrium constant, times the rate at which the two products would rejoin if every collision of hard spheres 5 Å across did so, and at most kT/h. A barrier to rejoining, a change of spin or the need to line up makes the real rate lower, perhaps by powers of ten. It's the forward rate alone, in the high-pressure limit, so a small molecule at a reactor's pressure can be far slower, and a surface far faster. The rates aren't checked against measurements, and an error of 10 kJ/mol changes one 8-fold at 300 °C. The methods share their entropies, whose error can be tenfold too, and isn't in the spread.", "200 °C": {"log10_of_the_rate_per_s": {"ωB97M-V": -7.6, "PBE0-D3(BJ)": -7.7, "r²SCAN-D4": -10.7, "ωB97M(2)": -10.6}, "spread_across_methods_in_powers_of_ten": 3.1, "in_ωB97M-V": {"set_by": "the products' parting", "ΔH_kJ_per_mol": 261, "log10_of_the_prefactor_of_exp(−ΔH/RT)_per_s": 21.2}}, "300 °C": {"log10_of_the_rate_per_s": {"ωB97M-V": -2.5, "PBE0-D3(BJ)": -2.6, "r²SCAN-D4": -5.1, "ωB97M(2)": -5.0}, "spread_across_methods_in_powers_of_ten": 2.5, "in_ωB97M-V": {"set_by": "the products' parting", "ΔH_kJ_per_mol": 260, "log10_of_the_prefactor_of_exp(−ΔH/RT)_per_s": 21.1}}, "400 °C": {"log10_of_the_rate_per_s": {"ωB97M-V": 1.0, "PBE0-D3(BJ)": 0.9, "r²SCAN-D4": -1.1, "ωB97M(2)": -1.1}, "spread_across_methods_in_powers_of_ten": 2.2, "in_ωB97M-V": {"set_by": "the products' parting", "ΔH_kJ_per_mol": 258, "log10_of_the_prefactor_of_exp(−ΔH/RT)_per_s": 21.1}}}, "species": [{"species": "MoO(OiPr)4", "name": "tetraisopropoxooxomolybdenum", "formula": "C12H28MoO5", "spin": "singlet", "starts_relaxed": {"by the learned potential": 48, "by DFT, until clearly higher": 3}, "in_PBE0-D3(BJ)": {"bonds_to_the_centre": [{"ligand": "O", "count": 1, "distances_Å": {"Mo–O": 1.667}, "bond_order": 1.83, "relaxed_force_constant_N_per_m": 848, "ligand's_intrinsic_charge_e": -0.52}, {"ligand": "OiPr", "count": 2, "distances_Å": {"Mo–O": 1.903}, "bond_order": 0.78, "relaxed_force_constant_N_per_m": 296, "ligand's_intrinsic_charge_e": -0.38}, {"ligand": "OiPr", "count": 2, "distances_Å": {"Mo–O": 1.873}, "bond_order": 0.88, "relaxed_force_constant_N_per_m": 335, "ligand's_intrinsic_charge_e": -0.29}], "angles_degrees": {"O–Mo–O": [84, 88, 102, 111, 137, 157]}, "centre's_charge_e": {"intrinsic": 1.86, "Bader": 2.81}, "dipole_moment_D": 3.33, "highest_filled_level_eV": -7.74, "orbital_gap_eV": 5.18, "zero_point_energy_kJ_per_mol": 1041.2, "entropy_at_298_K_J_per_mol_K": 686, "strongest_harmonic_infrared_bands_[cm⁻¹,km/mol]": [[616, 231], [629, 258], [1010, 653], [1147, 363], [1191, 265]], "atoms_Å": "Mo 0.000 0.000 0.000; O -0.294 1.350 -0.932; C 2.020 -0.747 -2.918; C 1.930 -1.606 -1.674; C 2.113 -3.081 -1.967; O 0.676 -1.435 -1.050; H 2.993 -0.870 -3.399; H 1.891 0.307 -2.670; H 1.242 -1.030 -3.631; H 2.703 -1.276 -0.967; H 1.349 -3.424 -2.667; H 3.094 -3.267 -2.408; H 2.027 -3.667 -1.051; C 2.455 -1.497 2.029; C 2.496 -0.012 1.726; C 3.908 0.505 1.549; O 1.757 0.309 0.570; H 3.023 -1.709 2.937; H 1.429 -1.830 2.192; H 2.889 -2.075 1.211; H 2.004 0.522 2.551; H 4.409 -0.029 0.739; H 4.484 0.361 2.465; H 3.897 1.567 1.306; C -2.206 1.881 2.212; C -1.680 0.482 2.461; C -1.508 0.175 3.933; O -0.430 0.311 1.827; H -2.318 2.066 1.142; H -1.515 2.623 2.618; H -3.179 2.015 2.688; H -2.381 -0.238 2.017; H -0.809 0.881 4.387; H -2.464 0.251 4.456; H -1.116 -0.834 4.072; C -1.473 -2.983 1.119; C -1.995 -2.279 -0.119; C -3.501 -2.366 -0.243; O -1.624 -0.921 -0.147; H -0.384 -2.939 1.160; H -1.764 -4.035 1.101; H -1.880 -2.531 2.026; H -1.522 -2.734 -1.000; H -3.981 -1.926 0.635; H -3.818 -3.407 -0.323; H -3.842 -1.828 -1.127"}}, {"species": "MoO(OiPr)3", "name": "triisopropoxooxomolybdenum", "formula": "C9H21MoO4", "spin": "doublet", "⟨S²⟩_in_ωB97M-V": 0.753, "starts_relaxed": {"by the learned potential": 72, "by DFT, until clearly higher": 2}, "in_PBE0-D3(BJ)": {"bonds_to_the_centre": [{"ligand": "O", "count": 1, "distances_Å": {"Mo–O": 1.675}, "bond_order": 1.84, "relaxed_force_constant_N_per_m": 817, "ligand's_intrinsic_charge_e": -0.58}, {"ligand": "OiPr", "count": 1, "distances_Å": {"Mo–O": 1.891}, "bond_order": 0.87, "relaxed_force_constant_N_per_m": 369, "ligand's_intrinsic_charge_e": -0.37}, {"ligand": "OiPr", "count": 1, "distances_Å": {"Mo–O": 1.881}, "bond_order": 0.88, "relaxed_force_constant_N_per_m": 381, "ligand's_intrinsic_charge_e": -0.36}, {"ligand": "OiPr", "count": 1, "distances_Å": {"Mo–O": 1.869}, "bond_order": 0.87, "relaxed_force_constant_N_per_m": 380, "ligand's_intrinsic_charge_e": -0.36}], "angles_degrees": {"O–Mo–O": [94, 109, 110, 112, 117]}, "centre's_charge_e": {"intrinsic": 1.67, "Bader": 2.47}, "centre's_intrinsic_spin_population": 0.91, "dipole_moment_D": 3.7, "highest_filled_level_eV": -5.64, "orbital_gap_eV": 3.99, "zero_point_energy_kJ_per_mol": 781.5, "entropy_at_298_K_J_per_mol_K": 605, "strongest_harmonic_infrared_bands_[cm⁻¹,km/mol]": [[991, 410], [1000, 254], [1141, 249], [1163, 126], [3132, 203]], "atoms_Å": "Mo 0.000 0.000 0.000; O 1.565 -0.580 -0.132; C 0.756 -1.490 3.271; C -0.570 -1.309 2.563; C -1.741 -1.234 3.519; O -0.541 -0.104 1.809; H 0.924 -0.663 3.964; H 1.576 -1.511 2.552; H 0.767 -2.425 3.836; H -0.725 -2.157 1.878; H -1.815 -2.149 4.109; H -2.677 -1.094 2.977; H -1.610 -0.391 4.201; C 1.108 3.172 1.599; C -0.239 2.816 1.007; C -0.965 4.018 0.441; O -0.056 1.879 -0.048; H 0.992 3.889 2.415; H 1.752 3.614 0.836; H 1.601 2.281 1.992; H -0.856 2.347 1.782; H -1.145 4.758 1.223; H -0.369 4.483 -0.346; H -1.926 3.724 0.018; C -3.282 0.524 -0.623; C -2.715 -0.770 -1.171; C -3.251 -1.990 -0.452; O -1.296 -0.779 -1.098; H -4.366 0.549 -0.748; H -3.062 0.618 0.445; H -2.855 1.384 -1.141; H -2.957 -0.846 -2.237; H -2.802 -2.899 -0.852; H -3.024 -1.930 0.615; H -4.334 -2.057 -0.568"}}, {"species": "OiPr", "name": "isopropoxyl radical", "formula": "C3H7O", "smiles": "CC(C)[O]", "spin": "doublet", "⟨S²⟩_in_ωB97M-V": 0.754}], "run_times": ["search over shapes, conformers and spins, with the learned potential OrbMol-v2, 3 runs (11 to 46 atoms): 14 to 1,142 s each on 4 vCPUs (AMD EPYC).", "PBE0-D3(BJ) relaxations and vibrations, in the DFT code, 2 runs (35 to 46 atoms): 1,542 to 1,681 s each on 16 vCPUs (AMD EPYC).", "single points in four functionals, with PBE0's charges and bond orders, in the DFT code, 2 runs (35 to 46 atoms): 463 to 482 s each on 16 vCPUs (AMD EPYC).", "PBE0-D3(BJ) relaxations and vibrations, in the DFT code (11 atoms): 35 s on 4 vCPUs (AMD EPYC).", "single points in four functionals, with PBE0's charges and bond orders, in the DFT code (11 atoms): 49 s on 4 vCPUs (AMD EPYC).", "PBE0 single points without and with spin–orbit coupling, in the DFT code, 2 runs (35 to 46 atoms): 109 to 325 s each on 16 vCPUs (AMD EPYC, Intel Xeon).", "PBE0 single points without and with spin–orbit coupling, in the DFT code (11 atoms): 33 s on 4 vCPUs (AMD EPYC).", "PBE0-D3(BJ) single points of the two unrelaxed fragments, in the DFT code (35 atoms): 46 s on 16 vCPUs (AMD EPYC)."]}